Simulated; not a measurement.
{"formula": "LaPd2Zn2", "space_group": "C2/m", "property": "Bader charges", "method": {"name": "r²SCAN, with Bader's analysis of the density", "program": "our DFT code", "known_error": "In our tests on over 100 crystals, our DFT code's and VASP's mean charges of an element differed by 0.01 e in the median, and by about 0.3 e at most, in perchlorates, where our DFT code's match a calculation with all the electrons."}, "notes": ["A Bader charge is not an oxidation state: in a salt it's usually smaller, and in an alloy it also counts how the atoms share the space.", "Our own script averages the atoms' charges, and gives any maximum of the density on a bond between two like atoms of a non-metal or metalloid to those atoms.", "Electrons between the atoms, as in an electride, count as an atom's unless the density has a maximum there."], "structure": {"cell": {"a": 5.987, "b": 6.904, "c": 5.358, "beta": 118.64}, "sites": [["La", "2a", 0, 0, 0], ["Pd", "4h", 0, 0.2223, 0.5], ["Zn", "4i", 0.3865, 0, 0.7296]], "relaxed_in": "r²SCAN", "starting_structure": "a calculated one from the Alexandria database"}, "values": {"mean_charges_e": {"La": 1.6, "Pd": -0.8, "Zn": 0.0}, "mean_basin_volumes_Å3": {"La": 22.2, "Pd": 21.3, "Zn": 16.1}}, "ground_state": {"method": "r²SCAN", "program": "our DFT code", "energy_above_hull_meV_per_atom": 52, "magnetic_order": "none"}, "run_times": {"this_property": ["Our DFT code, r²SCAN single point with Bader charges (5 atoms, 972 k-points): 26 s on 4 vCPUs (Intel Xeon)."]}}